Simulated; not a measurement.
{"step": "IrF* → Ir* + F*", "covered_by": "O*, 8 in the cell, or 7.8 a nm²", "face": "Ir(111)", "about": "Part of a network of reactions for the thermal atomic layer deposition of Ir on itself. The slab was cut from the crystal at rev-vdW-DF2's lattice (a = 3.859 Å), and is 11.1 Å thick, with its lowest 67% of atoms held. In rev-vdW-DF2's tests of this slab with Cl, CO and an adatom, a finer k-mesh than the energies' moved an energy of adsorption by up to 0.02 eV (1.0%), a wider cell (where the site was the same) by 0.05 eV (2.3%), and more held layers by 0.06 eV (2.9%), where the percentages are of those energies' mean size.", "method": "Plane-wave PAW DFT in our DFT code. rev-vdW-DF2 made the structures and vibrations, from starts that learned potentials proposed, and r²SCAN+rVV10, optB88-vdW and RPBE are single points on those structures. optB88-vdW is close kin to rev-vdW-DF2, so their agreement shows little. RPBE has no dispersion, so it binds large fragments too weakly, to the slab and to each other. A star marks what is adsorbed. Energies are electronic, with no zero-point energy unless they say so. PET-MAD ran with D3 dispersion. The slab is Ir96, with its lowest 64 atoms held, in a cell of 1.03 nm² by 27.5 Å, with a dipole correction. Its k-mesh is 2×2 shifted for structures and 3×3 shifted for energies, which are extrapolated from a Gaussian smearing of 0.2 eV. Each energy had a search for lower electronic states. rev-vdW-DF2's also tested for a magnet, and the other methods have spin only where it found one. In a bond or a structure the slab's atoms are marked (s) and the layer's (l), and z is from the slab's highest atom under the layer alone. Atoms count as bonded within 1.22 times the sum of their covalent radii plus 0.1 Å, and hollows of different stacking aren't told apart. Wavenumbers are with the slab held still, so by the reduced mass the stretch of a bond to one of its atoms is too low, by up to about half where that atom is much the lighter. The layer is held still too, so the stretch of a heavy atom's bond to one of its light atoms can be several times too low. The layer's copies are spectators, and whatever the equation names is added to them. Every structure has that same count, which stay whole on the slab but are arranged anew, and its energy is taken against the layer alone, as its own search arranged it, which needn't be the lowest way. What is added can squeeze the spectators into the rest of a small cell, which can cost more than on a wide face at this coverage. Only a metal atom that is added, bare or in a complex, may bond to spectators, and not if one of its ligands is their like. Any other bond to one counts as another species, and so as another step. Whether such a layer would form, or last at a process's temperature, isn't tested here. Each reactant and product is at its lowest found, in a cell of its own with the whole layer.", "the_layer_alone_in_rev-vdW-DF2": {"copies_by_their_bonds": {"O to 3 Ir": 8}}, "search": "The learned potential PET-MAD began 18 scans and 40 guesses with the bonds half made, tried tops in 64 further arrangements of the spectators, and refined the lowest. DFT tried 1 of its lowest paths, and a lower one may exist. Moves between sites, of the spectators too, are taken to be faster than the step.", "known_errors": ["Against 15 barriers of small molecules on Ru, Rh, Ir and NiAl, derived from measurements (three are those of functionals that match molecular beams, one of them RPBE), the mean absolute error was 0.41 eV (46% of the mean size) in rev-vdW-DF2, 0.50 (55%) in r²SCAN+rVV10, 0.35 (39%) in optB88-vdW and 0.16 (18%) in RPBE. On average rev-vdW-DF2 put the 7 from the gas 0.56 eV (77%) too low, the 5 splittings on the surface 0.29 eV (31%) too low and the 3 recombinations 0.28 eV (22%) too high. In rev-vdW-DF2, 29 differences between them of over 0.2 eV (0.87 on average) were 58% off, and 86% had the right sign. So rev-vdW-DF2 missed our pass mark (0.2 eV and 25%, with differences under 50% off and 85% right in sign). RPBE met it. Trends between faces are barely tested. No measured case had a halogen, a precursor or a large ligand, or was on Mo or a silicide.", "In all 26 whole reactions that were checked against tabulated enthalpies (of metal halides, carbonyls and RuO₄), all four methods put the way from the gaseous precursor to the film too far uphill, by a mean 1.6 to 1.9 eV a molecule (47% to 57% of the mean size). Their spread doesn't show this error, and how it's shared among the steps is unknown.", "That check is of clean faces. Among spectators only two values were checked, water's binding among O on Ru and CO's barrier to burning among O on Rh (with 0.44 of a layer, against the measured 0.5), and the mean absolute error was 0.18 eV (20% of the mean size) in rev-vdW-DF2, 0.33 (37%) in r²SCAN+rVV10, 0.18 (21%) in optB88-vdW and 0.27 (30%) in RPBE. These are too few for a pass.", "A lower arrangement may exist. A fragment that is no step's reactant has seldom had such a start.", "Of 161 random states and tops on covered faces, a search twice as long from another seed found one lower by over 0.1 eV for 29 (18%), by 1.12 eV at most, and only a higher one for 25. It found one for 1 of the 2 that had none.", "In 14 random cases with no spin in the narrower cells, VASP's r²SCAN+rVV10 gave the saddles' heights over their two ends within 0.008 eV of this program's on average (1.0% of their mean size), and 0.04 eV at worst."], "outcome": "The top is a saddle that was converged on DFT's forces, with a negative curvature along its mode. DFT relaxations from its two sides gave the structures before and after it. Those could stop at 0.05 eV/Å, so either may be a shelf and no true minimum. The Ir–F distance is already 2.53 Å in the minimum before this saddle, which is past what counts as a bond. DFT also followed that first stretch, and its top lies 0.00 eV lower in rev-vdW-DF2.", "top_above_the_reactants_eV": {"covered": {"rev-vdW-DF2": 0.93, "r²SCAN+rVV10": 1.01, "optB88-vdW": 0.88, "RPBE": 1.1, "range": "0.22 eV, 22% of their mean size (0.13 eV without RPBE)"}, "clean": {"rev-vdW-DF2": 1.37, "r²SCAN+rVV10": 1.42, "optB88-vdW": 1.29, "RPBE": 1.5}}, "top_above_the_products_eV": {"covered": {"rev-vdW-DF2": 0.77, "r²SCAN+rVV10": 0.74, "optB88-vdW": 0.74, "RPBE": 0.94, "range": "0.20 eV, 25% of their mean size (0.03 eV without RPBE)"}, "clean": {"rev-vdW-DF2": -0.02, "r²SCAN+rVV10": -0.02, "optB88-vdW": -0.05, "RPBE": -0.01}}, "reaction_energy_eV": {"covered": {"rev-vdW-DF2": 0.16, "r²SCAN+rVV10": 0.27, "optB88-vdW": 0.14, "RPBE": 0.16, "range": "0.13 eV, 71% of their mean size (0.13 eV without RPBE)", "signs": "agree"}, "clean": {"rev-vdW-DF2": 1.38, "r²SCAN+rVV10": 1.44, "optB88-vdW": 1.34, "RPBE": 1.51}}, "rise_of_the_top_from_the_clean_face_eV": {"rev-vdW-DF2": 0.55, "r²SCAN+rVV10": 0.66, "optB88-vdW": 0.55, "RPBE": 0.58, "range": "0.11 eV, 19% of their mean size (0.11 eV without RPBE)", "signs": "agree"}, "rates": {"about": "By transition-state theory, at kT/h over the highest in free energy of the top and the two sides, with no tunnelling, diffusion or count of equivalent paths. Where two fragments meet, a constant is per site, and is to be multiplied by both coverages. The adsorbate's atoms vibrate harmonically on a rigid slab, with imaginary modes and those under 50 cm⁻¹ raised to that, which understates the entropy of what is loosely bound. They leave out the layer's own vibrations and the entropy of its arrangements.", "°C": [200, 300, 400], "forward": {"rev-vdW-DF2_zero_point_change_to_the_top_eV": -0.02, "rev-vdW-DF2_prefactor_over_the_top_at_300_°C_per_s": "1.9e+12", "log10_rate_constant_per_s": {"rev-vdW-DF2": [2.5, 4.2, 5.4], "r²SCAN+rVV10": [1.7, 3.6, 4.9], "optB88-vdW": [3.0, 4.7, 5.8], "RPBE": [0.7, 2.7, 4.2], "range": [2.3, 2.0, 1.6], "range_without_RPBE": [1.3, 1.1, 0.9]}}, "backward": {"rev-vdW-DF2_zero_point_change_to_the_top_eV": -0.02, "rev-vdW-DF2_prefactor_over_the_top_at_300_°C_per_s": "4.2e+12", "log10_rate_constant_per_s": {"rev-vdW-DF2": [4.5, 6.0, 7.0], "r²SCAN+rVV10": [4.9, 6.3, 7.2], "optB88-vdW": [4.9, 6.2, 7.2], "RPBE": [2.8, 4.5, 5.7], "range": [2.1, 1.8, 1.5], "range_without_RPBE": [0.4, 0.3, 0.2]}}}, "in_rev-vdW-DF2": {"apart": {"IrF*": "Ir to 3 Ir; Ir to a spectator's O", "Ir*": "Ir to 2 Ir; Ir to a spectator's O (×2)", "F*": "F to 1 Ir"}, "along_the_path": {"before": {"eV_against_the_top_on_the_structures_mesh": -0.07, "parting_Ir1–F2_Å": 2.53, "bonded": "Ir to 2 Ir; F to 1 Ir; Ir to a spectator's O (×2)"}, "top": {"eV_against_the_top_on_the_structures_mesh": 0.0, "parting_Ir1–F2_Å": 2.92, "bonded": "Ir to 2 Ir; F to 1 Ir; Ir to a spectator's O (×2)"}, "after": {"eV_against_the_top_on_the_structures_mesh": -0.36, "parting_Ir1–F2_Å": 3.94, "bonded": "Ir to 2 Ir; F to 1 Ir; Ir to a spectator's O (×2)"}}, "at_the_top": {"bonds_to_the_slab_Å": {"Ir1–Ir(s)": [2.51, 2.66], "F2–Ir(s)": [2.21]}, "bader_charge_e": 0.34, "bader_charges_e": {"Ir1": 0.93, "F2": -0.59}, "work_function_eV": {"the_layer_alone": 6.22, "with_it": 6.12}, "wavenumbers_cm-1": "11i 87 151 169 263 302", "to_the_nearest_spectators_Å": ["Ir1–O(l) 1.82", "Ir1–O(l) 1.84", "F2–O(l) 2.74"], "structure_Å": "Ir1 0.00 0.00 2.07; F2 0.61 2.83 1.69; Ir(s) 0.69 1.45 -0.05; Ir(s) -0.69 -0.95 -0.15; O(l) -1.62 0.82 2.09; O(l) 1.68 -0.75 1.95; O(l) -2.05 3.14 1.13"}}, "notes": ["Where a top lies below the reactants or the products, the barrier is only the rise to the higher of those."], "run_times": ["a search for a fragment's layers with the learned potential PET-MAD (114 atoms): 1,346 s on 16 vCPUs (AMD EPYC).", "anneals by molecular dynamics, and relaxations with a learned potential, and not DFT (104 atoms): 141 s on one shared H100.", "relaxations with a learned potential, and not DFT (104 atoms): 1 s on one shared H100.", "rev-vdW-DF2 relaxation of a slab in our DFT code, 4 runs (104 atoms): 69 to 109 s each on 16 vCPUs (AMD EPYC).", "rev-vdW-DF2 single point on a slab in our DFT code, with a search for lower electronic states, 3 runs (104 to 106 atoms): 40 to 1,208 s each on 16 vCPUs (AMD EPYC, Intel Xeon).", "a search for a fragment's poses with the learned potential PET-MAD (98 atoms): 135 s on 16 vCPUs (AMD EPYC).", "a search for a step's saddles with the learned potential PET-MAD, 2 runs (98 to 106 atoms): 898 to 2,168 s each on 16 vCPUs (AMD EPYC, Intel Xeon).", "a search for a fragment's poses among spectators with the learned potential PET-MAD (106 atoms): 369 s on 16 vCPUs (AMD EPYC).", "rev-vdW-DF2 search for a saddle and its ends in our DFT code, with the learned potential PET-MAD choosing the steps, 2 runs (106 atoms): 589 to 2,882 s each on 16 vCPUs (AMD EPYC).", "r²SCAN+rVV10 single point on a slab in our DFT code, with a search for lower electronic states, 2 runs (104 to 106 atoms): 213 to 315 s each on 16 vCPUs (AMD EPYC).", "optB88-vdW single point on a slab in our DFT code, with a search for lower electronic states, 2 runs (104 to 106 atoms): 60 to 125 s each on 16 vCPUs (AMD EPYC).", "RPBE single point on a slab in our DFT code, with a search for lower electronic states, 2 runs (104 to 106 atoms): 47 to 204 s each on 16 vCPUs (AMD EPYC, Intel Xeon).", "rev-vdW-DF2 force constants of an adsorbate by finite differences in our DFT code (106 atoms): 559 s on 16 vCPUs (Intel Xeon)."]}